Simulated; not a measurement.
{"material": "GaN with Lu on 4.17% of the cation sites, stress-free", "wanted": "its permittivity, stiffness and piezoelectric constants", "series": ["GaN with 2 X on cation sites, in a cell of 48 formula units, stress-free: the element X changes", "Wurtzites with 2 Lu on cation sites, in a cell of 48 formula units, stress-free: the host changes", "GaN with n Lu on cation sites, in a cell of 48 formula units, stress-free: the number n changes"], "method": "Plane-wave PAW DFT in our DFT code, at 0 K, in a neutral periodic cell of 48 formula units, Ga46Lu2N48, with a smooth cutoff centred at 570 eV (510 in HSE06). Structures were searched with the learned potential PET-MAD, and relaxed on the forces of r²SCAN+rVV10. The cations are in one fixed quasi-random arrangement. The cell's a and c are relaxed, and it keeps its hexagonal shape. Values in r²SCAN, PBEsol, LDA and HSE06 are each relaxed again in that functional, on its own lattice. Gaps are between the last filled and the first empty level on four k-points that include Γ, after a search for lower electronic states. Optical permittivities and Born charges are by perturbation theory, on k-points that our DFT code refines. The ions' harmonic response, the stiffness and the Berry phases are by finite differences on a shifted 2×2×2 k-mesh, and in HSE06 on those four points.", "definitions": "Permittivities are relative and at fixed strain, stiffnesses are at fixed field, and piezoelectric constants are the proper ones. All are those of one domain, with no part from moving walls, hopping defects or a change of phase. Axis 3 is c, from a cation to the anion that it bonds along c, and the tensors are averaged about it. d33f = e33/C33 and e31f = e31 − e33·C13/C33 are a clamped film's, kt² = e33²/(e33² + ε₀·ε33·C33), and the sound speed is the longitudinal one at open circuit. The effective polar frequency is that at which one vibration with all the Born charges' strength would give the ions' part of the permittivity. The shifts are means along axis 3, for a field or a strain along it, and linearity is tested only there. Coordinations are Hoppe's effective ones.", "known_errors": ["Mean errors of r²SCAN+rVV10 against measurements at room temperature, with marks that were set beforehand: undoped wurtzites' stiffness, 5% on 15 values (mark 10%); undoped wurtzites' piezoelectric constants, 17% on 6 values (mark 20%); undoped wurtzites' static permittivity, 8% on 5 values (mark 15%); d33 in wurtzite alloys other than AlScN, 57% on 4 values (mark 30%), which misses; their gain in d33, 37% on 6 changes with doping (mark 50%); wurtzites' optical permittivity, 12% on 11 values (mark 10%) and 37% on 5 changes with doping (mark 50%), which misses.", "For GaN alone, the sizes were off by these amounts: static permittivity +0 to +1% (2 values); stiffness −2 to +5% (5 values); optical permittivity +1% (1 value).", "Most alloys' measured values are films' or resonators', and laboratories differ by up to about half, so that error may not all be the method's. Strained films, GaN's piezoelectric constants and hosts other than AlN, GaN and ZnO weren't checked against measurements.", "Against denser k-meshes, in three alloys, the semilocal permittivities, stiffnesses and e33 moved by 0.2% at most, and the shears' e by under 2%.", "In 8 polar cells VASP, along our DFT code's patterns of shifts, differed on average by 12.6% in the ions' part of ε33, 1.2% in e33 and 0.3% in C33.", "In 12 nitride alloys, the standard deviation between two or three quasi-random arrangements was 0 to 8% in e33, 1 to 12% in d33f and 0 to 5% in ε33."], "phases": {"wurtzite": {"static_permittivity_33": {"r²SCAN+rVV10": 10.76, "r²SCAN": 10.85, "PBEsol": 11.41, "LDA": 10.93, "HSE06": 10.52}, "static_permittivity_11": {"r²SCAN+rVV10": 9.69, "r²SCAN": 9.76, "PBEsol": 10.26, "LDA": 9.87, "HSE06": 9.41}, "optical_permittivity_33": {"r²SCAN+rVV10": 5.61, "r²SCAN": 5.6, "PBEsol": 6.11, "LDA": 5.91, "HSE06": 5.28}, "optical_permittivity_11": {"r²SCAN+rVV10": 5.46, "r²SCAN": 5.45, "PBEsol": 5.93, "LDA": 5.74, "HSE06": 5.14}, "e33_C_per_m2": {"r²SCAN+rVV10": 0.87, "r²SCAN": 0.81, "PBEsol": 0.83, "LDA": 0.89, "HSE06": 0.86}, "e31_C_per_m2": {"r²SCAN+rVV10": -0.45, "r²SCAN": -0.42, "PBEsol": -0.44, "LDA": -0.47, "HSE06": -0.43}, "e15_C_per_m2": {"r²SCAN+rVV10": -0.31, "r²SCAN": -0.28, "PBEsol": -0.29, "LDA": -0.32, "HSE06": -0.3}, "d33_pm_per_V": {"r²SCAN+rVV10": 3.3, "r²SCAN": 3.0, "PBEsol": 3.3, "LDA": 3.3, "HSE06": 3.2}, "d31_pm_per_V": {"r²SCAN+rVV10": -1.6, "r²SCAN": -1.5, "PBEsol": -1.7, "LDA": -1.7, "HSE06": -1.6}, "d15_pm_per_V": {"r²SCAN+rVV10": -3.4, "r²SCAN": -3.1, "PBEsol": -3.4, "LDA": -3.5, "HSE06": -3.1}, "d33f_pm_per_V": {"r²SCAN+rVV10": 2.34, "r²SCAN": 2.19, "PBEsol": 2.34, "LDA": 2.35, "HSE06": 2.32}, "e31f_C_per_m2": {"r²SCAN+rVV10": -0.7, "r²SCAN": -0.64, "PBEsol": -0.67, "LDA": -0.72, "HSE06": -0.67}, "thickness_coupling_kt2_percent": {"r²SCAN+rVV10": 2.1, "r²SCAN": 1.8, "PBEsol": 1.9, "LDA": 2.1, "HSE06": 2.1}, "C33_GPa": {"r²SCAN+rVV10": 374, "r²SCAN": 370, "PBEsol": 353, "LDA": 378, "HSE06": 371}, "C11_GPa": {"r²SCAN+rVV10": 347, "r²SCAN": 344, "PBEsol": 327, "LDA": 348, "HSE06": 349}, "C12_GPa": {"r²SCAN+rVV10": 136, "r²SCAN": 131, "PBEsol": 127, "LDA": 138, "HSE06": 132}, "C13_GPa": {"r²SCAN+rVV10": 104, "r²SCAN": 100, "PBEsol": 99, "LDA": 107, "HSE06": 102}, "C44_GPa": {"r²SCAN+rVV10": 92, "r²SCAN": 92, "PBEsol": 86, "LDA": 91, "HSE06": 95}, "sound_speed_along_c_km_per_s": {"r²SCAN+rVV10": 7.74, "r²SCAN": 7.72, "PBEsol": 7.54, "LDA": 7.7, "HSE06": 7.74}, "gap_eV": {"r²SCAN+rVV10": 2.41, "r²SCAN": 2.4, "PBEsol": 1.94, "LDA": 2.17, "HSE06": 3.24}, "lattice_constants_A": {"r²SCAN+rVV10": [3.198, 5.194], "r²SCAN": [3.205, 5.204], "PBEsol": [3.203, 5.204], "LDA": [3.173, 5.159], "HSE06": [3.207, 5.198]}, "what_explains_them_in_r²SCAN+rVV10": {"c_over_a": 1.624, "mean_u": 0.3774, "least_and_most_buckling_of_a_column_A": [0.53, 0.66], "volume_per_cation_site_A3": 23.0, "density_g_per_cm3": 6.363, "by_element": {"Ga": {"coordination": 4.0, "bond_A": 1.947, "bader_charge_e": 1.66, "born_charge_11_33_e": [2.64, 2.77], "shift_against_N_pm_per_MV_per_cm": 0.23, "shift_against_N_pm_per_percent_of_strain": 0.82}, "Lu": {"coordination": 4.0, "bond_A": 2.138, "bader_charge_e": 1.96, "born_charge_11_33_e": [2.81, 3.11], "shift_against_N_pm_per_MV_per_cm": 0.3, "shift_against_N_pm_per_percent_of_strain": 2.6}, "N": {"coordination": 4.0, "bond_A": 1.951, "bader_charge_e": -1.67, "born_charge_11_33_e": [-2.65, -2.79]}}, "effective_polar_frequency_11_33_per_cm": [551, 524], "ions'_part_of_the_permittivity_33": {"linear": 5.15, "between fields of ±1 MV/cm": 5.16}, "with_the_ions_clamped": {"e33_C_per_m2": -0.87, "C33_GPa": 448}, "ions'_part_of_e33_C_per_m2": {"linear": 1.74, "between strains of ±0.5%": 1.74}}}}, "changes": {"from": "GaN, stress-free", "the wurtzite phase's static permittivity along c": {"r²SCAN+rVV10": 0.22, "r²SCAN": 0.22, "PBEsol": 0.22, "LDA": 0.23, "HSE06": 0.24, "methods_agree_on_the_sign": "yes"}, "the wurtzite phase's e33, in C/m²": {"r²SCAN+rVV10": 0.08, "r²SCAN": 0.08, "PBEsol": 0.08, "LDA": 0.08, "HSE06": 0.09, "methods_agree_on_the_sign": "yes"}, "the wurtzite phase's d33 with its plane clamped, in pm/V": {"r²SCAN+rVV10": 0.38, "r²SCAN": 0.37, "PBEsol": 0.38, "LDA": 0.37, "HSE06": 0.4, "methods_agree_on_the_sign": "yes"}, "the wurtzite phase's thickness coupling kt², in %": {"r²SCAN+rVV10": 0.5, "r²SCAN": 0.4, "PBEsol": 0.4, "LDA": 0.4, "HSE06": 0.5, "methods_agree_on_the_sign": "yes"}, "the wurtzite phase's C33, in GPa": {"r²SCAN+rVV10": -30, "r²SCAN": -29, "PBEsol": -29, "LDA": -31, "HSE06": -30, "methods_agree_on_the_sign": "yes"}}, "r²SCAN+rVV10_structure_of_the_wurtzite_phase": {"cell_A": [[9.593, 0.0, 0.0], [0.0, 11.077, 0.0], [0.0, 0.0, 10.387]], "fractional_positions": {"Ga": "0.9998 0.0012 0.9999; 0.1655 0.2515 0.9997; 0.0021 0.1672 0.2505; 0.1659 0.4185 0.2500; 0.9977 0.9993 0.5001; 0.1652 0.2555 0.5001; 0.0005 0.1667 0.7495; 0.1665 0.4174 0.7500; 0.9996 0.4999 0.0001; 0.1664 0.7483 0.0002; 0.0021 0.6670 0.2501; 0.1625 0.9141 0.2464; 0.9977 0.4995 0.5001; 0.1629 0.7463 0.4998; 0.0005 0.6659 0.7501; 0.1656 0.9157 0.7542; 0.3326 0.0007 0.0018; 0.5005 0.2501 0.0000; 0.3312 0.1718 0.2472; 0.4992 0.4127 0.2498; 0.5014 0.2545 0.4998; 0.3329 0.1681 0.7538; 0.4989 0.4162 0.7502; 0.3332 0.4999 0.0002; 0.4960 0.7509 0.9966; 0.3301 0.6673 0.2502; 0.5003 0.9181 0.2462; 0.3335 0.5004 0.4993; 0.5026 0.7469 0.5044; 0.3323 0.6660 0.7495; 0.5009 0.9173 0.7541; 0.6677 0.0009 0.0000; 0.8340 0.2489 0.0001; 0.6667 0.1662 0.2498; 0.8346 0.4114 0.2496; 0.6698 0.9989 0.4995; 0.8335 0.2484 0.5000; 0.6666 0.1667 0.7496; 0.8346 0.4151 0.7505; 0.6670 0.4954 0.9969; 0.8373 0.7525 0.9971; 0.8371 0.9207 0.2499; 0.6689 0.4978 0.5050; 0.8346 0.7509 0.5042; 0.6673 0.6662 0.7519; 0.8336 0.9180 0.7501", "Lu": "0.3332 0.0006 0.4951; 0.6669 0.6664 0.2467", "N": "0.0014 0.0035 0.1871; 0.1647 0.2533 0.1872; 0.0014 0.1666 0.4392; 0.1648 0.4206 0.4381; 0.0009 0.0000 0.6888; 0.1668 0.2509 0.6889; 0.0006 0.1669 0.9374; 0.1665 0.4175 0.9383; 0.9984 0.5001 0.1886; 0.1662 0.7479 0.1874; 0.9969 0.6643 0.4388; 0.1511 0.9076 0.4323; 0.9995 0.4996 0.6883; 0.1662 0.7499 0.6884; 0.0008 0.6656 0.9373; 0.1659 0.9156 0.9422; 0.3306 0.0027 0.1932; 0.5000 0.2478 0.1873; 0.3329 0.1845 0.4329; 0.5021 0.4199 0.4386; 0.3327 0.0002 0.7020; 0.4996 0.2498 0.6886; 0.3326 0.1678 0.9416; 0.4983 0.4159 0.9375; 0.3340 0.4999 0.1891; 0.4840 0.7569 0.1812; 0.3336 0.6673 0.4394; 0.5158 0.9072 0.4323; 0.3332 0.4998 0.6876; 0.4997 0.7504 0.6927; 0.3318 0.6654 0.9366; 0.5006 0.9183 0.9411; 0.6682 0.0004 0.1876; 0.8350 0.2463 0.1884; 0.6659 0.1663 0.4386; 0.8332 0.4142 0.4387; 0.6663 0.0001 0.6883; 0.8335 0.2490 0.6881; 0.6668 0.1671 0.9379; 0.8352 0.4149 0.9377; 0.6673 0.4832 0.1824; 0.8488 0.7593 0.1827; 0.6695 0.6638 0.4537; 0.8339 0.9166 0.4387; 0.6672 0.4984 0.6929; 0.8342 0.7508 0.6922; 0.6672 0.6663 0.9430; 0.8337 0.9187 0.9371"}}, "run_times": ["one phase's search with PET-MAD, and its r²SCAN+rVV10 relaxations in our DFT code (96 atoms): 133 s on 4 vCPUs (AMD EPYC).", "one phase's search with PET-MAD, and its r²SCAN+rVV10 relaxations in our DFT code (96 atoms): 90 s on 8 vCPUs (AMD EPYC).", "r²SCAN+rVV10 relaxations and responses to fields and strains, for 1 phase, in our DFT code (96 atoms): 118 s on one H100.", "the phases relaxed again in r²SCAN, in our DFT code, with steps from PET-MAD (96 atoms): 69 s on 4 vCPUs (AMD EPYC).", "r²SCAN relaxations and responses to fields and strains, for 1 phase, in our DFT code (96 atoms): 74 s on one H200.", "the phases relaxed again in PBEsol, in our DFT code, with steps from PET-MAD (96 atoms): 38 s on 4 vCPUs (AMD EPYC).", "PBEsol relaxations and responses to fields and strains, for 1 phase, in our DFT code (96 atoms): 72 s on one H200.", "the phases relaxed again in LDA, in our DFT code, with steps from PET-MAD (96 atoms): 46 s on 4 vCPUs (AMD EPYC).", "LDA relaxations and responses to fields and strains, for 1 phase, in our DFT code (96 atoms): 55 s on one H200.", "HSE06 relaxations and responses to fields and strains, for 1 phase, in our DFT code (96 atoms): 211 s on one H200."]}